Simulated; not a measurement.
{"formula": "Ni8ZnGe2", "space_group": "Immm", "property": "relaxed structure and formation energy", "method": {"name": "r²SCAN", "program": "dft", "known_error": "On alloys and other crystals with few anions or none in our tests, it missed measured formation enthalpies by 0.05 eV per atom and volumes by 1.5% on average. Its competing phases and elements may have used any of our builds. Put on one zero, their energies agreed within 0.13 meV per atom in nine of ten, but about one magnetic run in fifty ended in another state."}, "notes": ["A learned potential took the relaxation's first steps, and DFT finished it. No distortion of lower symmetry was looked for, except any that an order of spins or orbitals brings, so the crystal may be unstable against one.", "The hull is built from a list of measured and predicted phases of these elements, in the same method. Most of those were relaxed by a learned potential and then loosely by DFT, which in a few left the potential's cell as it was.", "In our tests the cohesive energies of 22 transition metals missed by 0.4 eV per atom on average, and a compound carries its elements' errors in proportion.", "The states at the Fermi level are averaged over about 0.1 eV.", "A label such as Ni1 counts that element's sites, in the structure's order.", "The formation energy is relative to ferromagnetic fcc Ni, hcp Zn and diamond Ge.", "Our list of phases has no other structure of this formula, so none was compared."], "values": {"formation_energy_eV_per_atom": -0.159, "energy_above_hull_meV_per_atom": 65, "cohesive_energy_eV_per_atom": 4.38, "band_gap_eV": 0.0, "states_at_fermi_level_per_eV_per_atom": 0.62, "unenhanced_sommerfeld_coefficient_mJ_per_K2_per_mol_of_atoms": 1.45, "density_g_per_cm3": 8.92, "volume_Å3_per_atom": 11.51, "magnetic_order": "none", "dimensions_of_bonding": 3, "is_polar": false, "nearest_neighbours_Å": {"Ni–Ge": 2.37, "Ni–Zn": 2.45, "Ni–Ni": 2.47}, "neighbours": {"Ni1": "2 Ge at 2.38 Å, 7 Ni (2 at 2.47, 4 at 2.54 and 1 at 2.66 Å) and 2 Zn at 2.61 Å", "Ni2": "8 Ni (2 at 2.47, 2 at 2.48 and 4 at 2.53 Å), 2 Zn at 2.47 Å and 2 Ge at 2.56 Å [cuboctahedron]", "Ni3": "3 Ge (2 at 2.37 and 1 at 2.40 Å), 1 Zn at 2.45 Å and 8 Ni at 2.48 to 2.91 Å", "Zn": "12 Ni (4 at 2.45, 4 at 2.47 and 4 at 2.61 Å) [cuboctahedron]", "Ge": "10 Ni at 2.37 to 2.56 Å"}, "shortest_distances_of_other_pairs_Å": {"Zn–Ge": 3.4, "Zn–Zn": 3.71, "Ge–Ge": 3.71}, "lowest_mixture_of_other_formulas": [{"formula": "Ni3Ge", "space_group": "Pm-3m", "share_of_atoms": 0.727, "formation_energy_eV_per_atom": -0.244, "structure_is_from": "the Materials Project"}, {"formula": "NiZn", "space_group": "P4/mmm", "share_of_atoms": 0.182, "formation_energy_eV_per_atom": -0.254, "structure_is_from": "the Materials Project"}, {"formula": "Ni", "share_of_atoms": 0.091}], "energy_above_that_mixture_meV_per_atom": 65}, "structure": {"cell": {"a": 3.706, "b": 6.354, "c": 10.757}, "sites": [["Ni", "4g", 0, 0.2903, 0], ["Ni", "4i", 0, 0, 0.152], ["Ni", "8l", 0, 0.2288, 0.3384], ["Zn", "2b", 0, 0.5, 0.5], ["Ge", "4j", 0.5, 0, 0.3163]], "relaxed_in": "r²SCAN", "before_relaxation": {"source": "a calculated one from the Alexandria database", "space_group": "Immm", "cell": {"a": 3.748, "b": 6.422, "c": 10.919}, "sites": [["Ni", "4g", 0, 0.2918, 0], ["Ni", "4i", 0, 0, 0.1521], ["Ni", "8l", 0, 0.2277, 0.3388], ["Zn", "2b", 0, 0.5, 0.5], ["Ge", "4j", 0.5, 0, 0.3156]]}}, "notes_on_the_results": {"notes": ["No lower state came from starting with parallel or opposed spins."]}, "run_times": {"relaxation_and_ground_state": ["The learned potential PET-OMat, first guess at the structure, which DFT may not use (11 atoms): 14 s on 4 vCPUs (AMD EPYC).", "r²SCAN single point, 9 runs (11 atoms): from 23 s (240 k-points, light settings) to 60 s (800 k-points) on 4 vCPUs (Intel Xeon), summing to 5.7 min.", "r²SCAN single point, 4 runs (spin-polarised, light settings): from 9 s (11 atoms, 240 k-points) to 20 s (22 atoms, 180 k-points) on 16 vCPUs (AMD EPYC), summing to 64 s.", "r²SCAN relaxation (11 atoms, 300 k-points, 6 steps): 9 s on 16 vCPUs (AMD EPYC).", "r²SCAN single point with band energies (11 atoms, 432 k-points, bands at 287 k-points): 39 s on 16 vCPUs (Intel Xeon).", "Together these used 53 vCPU-minutes."]}}